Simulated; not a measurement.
{"material": "Zn(0001) on TaN-ended Ta₂N(−12−11) (ε-Fe₂N structure)", "family": "metal films on conducting carbides and nitrides", "design": {"metal": "Zn(0001)", "substrate": "Ta2N(-12-11):TaN"}, "interface": "Zn(0001) on TaN-ended Ta₂N(−12−11) (ε-Fe₂N structure)", "metal_structure": "hcp", "model": "A clean film on a clean face, at 0 K. It is strained to a common cell with at least six of its atoms to a layer, and never to a smaller one or a multiple of that, even where the two lattices match, so it usually meets the face at many different sites. The work of adhesion is the work to part them, or twice the metal's surface energy if that is less. The contact angle follows from it by the Young–Dupré equation.", "method": "r²SCAN+rVV10 with PAW at 450 eV, in the DFT code. The learned potential PET-MAD searched for the face's reconstruction and the film's placing, and DFT relaxed the lowest that it found, with the ceramic's lower half held and the film's outer layers rigid. There is no dipole correction. The metal's surface energy is for the film's own strain, by r²SCAN+rVV10, with its own PAW datasets and a smooth cutoff centred on 360 eV. The crystal was strained in the plane as the film is, and its planes' spacing was relaxed. A slab of eight such planes, with one cell in the plane and so no room to reconstruct, was relaxed along its normal, and counted from that crystal. Left free, its planes had moved sideways by under 0.5 Å. With no strain that method gives 0.58 J/m², against 0.58 at 450 eV in the DFT code. Each material's crystal, the ceramic's surface energy and an insulator's band edges were calculated once beforehand, and aren't among this design's timed runs. The crystals and edges are from the DFT code, and a surface energy whose method isn't given above is from the DFT code.", "check_against_measurements": {"summary": "The work of adhesion was compared with published wetting, mostly read at second hand (Samsonov 1980, Xiao 1996, Nicholas 1998, Frage 2002, and others). Nearly all is of liquid drops, whose works were divided by 0.78, the median ratio of the liquids' measured tensions to the calculated surface energies. Only six pairs on these crystals were scored, too few for a verdict. Changes between Ag, Cu, Co and Ni on TiN were 0.89 J/m² off, against 1.68 for predicting none. The one change of substrate was 2.7 J/m² off, against a single doubtful angle for Co on ZrN, so the least change is supported only for a change of metal. On TiN and TiC, Ag, Cu, Co and Sn came out 0.5 to 1.2 J/m² too high. Pairs that reacted in the laboratory or were disputed were left out, though some are allowed here, such as Co on TiC. The angle was not scored, and the height is unchecked. Those six are all on the rock salt structure. Two that were found later, Cu on Mo₂C and Ag on Ti₂SnC, were missed by 0.1 and 0.2 J/m². The second was calculated to wet fully, so its value is just twice silver's surface energy. The other structures are unchecked, as are films of Sb, Bi and compounds.", "properties": {"work of adhesion": {"bar": "missed, with an error in a change of 1.30 J/m² where at most 0.45 was allowed, on 4 independent changes where 8 were needed", "least_change_taken_as_resolved": "1.5 J/m²"}}}, "warnings": ["This face's ending names its highest atoms, or an ionic crystal's highest cation, which needn't make up its whole outer plane."], "caution": "Some of these results are doubtful; see the notes after them.", "work_of_adhesion_J_per_m2": 1.41, "work_to_part_J_per_m2": 2.56, "work_to_part_before_sides_relax_J_per_m2": 3.36, "work_to_part_by_PET_MAD_J_per_m2": 2.37, "given_back_as_sides_relax_J_per_m2": {"film": 0.39, "ceramic": 0.41}, "contact_angle_degrees": 0, "metal_surface_energy_J_per_m2": 0.71, "ceramic_surface_energy_mean_of_both_faces_J_per_m2": 2.78, "first_layer_above_highest_ceramic_atom_angstrom": 2.16, "first_layer_to_nearest_ceramic_atom": {"Zn–Ta": {"least_angstrom": 2.7, "mean_angstrom": 2.77, "film_atoms": 8, "film_atoms_near_the_least": 8, "near_means_within_angstrom": 0.35}, "Zn–N": {"least_angstrom": 2.97, "mean_angstrom": 3.3, "film_atoms": 8, "film_atoms_near_the_least": 5, "near_means_within_angstrom": 0.35}}, "in_the_top_angstrom_of_a_cell_of_the_bare_face": "2 N and 6 Ta", "area_angstrom2": 51.1, "film_principal_strains": [0.0667, 0.0084], "angle_as_laid_between_film_shortest_in_plane_bond_and_face_shortest_repeat_degrees": 19.3, "k_mesh": [4, 4, 1], "crystals": ["Ta₂N is indexed in P-31m, with a = 5.279 Å, c = 4.921 Å, as DFT relaxed it. It started from the Materials Project's entry mp-1079438, which PET-MAD relaxed first."], "structure_relaxed_by_PET_MAD": {"cell_angstrom": [[-1.424, 7.075, 0.0], [-7.217, 0.0, 0.0], [0.0, 0.0, 28.289]], "elements": ["Ta", "Ta", "Ta", "N", "N", "Ta", "Ta", "Ta", "N", "Ta", "Ta", "Ta", "N", "N", "Ta", "Ta", "Ta", "N", "Ta", "Ta", "Ta", "N", "N", "Ta", "Ta", "Ta", "N", "Ta", "Ta", "Ta", "N", "N", "Ta", "Ta", "Ta", "N", "Zn", "Zn", "Zn", "Zn", "Zn", "Zn", "Zn", "Zn", "Zn", "Zn", "Zn", "Zn", "Zn", "Zn", "Zn", "Zn", "Zn", "Zn", "Zn", "Zn", "Zn", "Zn", "Zn", "Zn", "Zn", "Zn", "Zn", "Zn", "Zn", "Zn", "Zn", "Zn"], "positions_angstrom": [[-6.761, 5.518, 13.583], [-1.422, 3.203, 13.556], [-3.367, 0.699, 13.683], [-1.614, 5.264, 13.404], [-5.444, 0.54, 13.402], [-5.76, 2.708, 13.366], [-3.738, 5.083, 13.281], [-0.362, 0.317, 13.378], [-1.884, 1.523, 12.355], [-3.394, 2.764, 11.354], [-1.477, 5.133, 11.267], [-5.306, 0.434, 11.29], [-5.526, 2.569, 11.201], [-3.613, 4.91, 11.153], [-3.79, 7.067, 10.964], [-7.658, 2.299, 10.964], [-5.741, 4.689, 10.969], [-7.205, 5.909, 9.956], [-0.046, 0.038, 8.975], [-5.332, 2.397, 8.974], [-3.403, 4.754, 8.974], [-3.608, 6.893, 8.788], [-7.47, 2.177, 8.788], [-7.63, 4.303, 8.619], [-5.725, 6.631, 8.619], [-2.381, 1.95, 8.574], [-3.9, 3.191, 7.622], [-5.412, 4.431, 6.736], [-3.42, 6.739, 6.606], [-7.279, 2.023, 6.606], [-7.477, 4.166, 6.297], [-5.561, 6.509, 6.298], [-4.422, 1.505, 6.499], [-2.348, 4.039, 6.504], [-7.742, 6.339, 6.347], [-0.527, 0.43, 5.5], [-3.144, 6.327, 15.748], [-5.399, 7.465, 16.319], [-7.839, 6.38, 16.141], [-5.086, 10.047, 15.239], [-7.456, 8.887, 16.012], [-2.962, 8.794, 15.845], [-6.579, 11.96, 15.722], [-8.846, 10.961, 15.916], [-2.184, 6.863, 18.18], [-4.292, 8.766, 18.239], [-6.896, 7.774, 18.295], [-3.902, 11.326, 17.355], [-6.413, 10.419, 18.001], [-9.013, 9.552, 18.181], [-4.6, 5.921, 18.228], [-8.599, 12.146, 18.279], [-3.111, 5.708, 20.419], [-5.271, 7.476, 20.419], [-7.799, 6.592, 20.419], [-4.903, 10.129, 20.419], [-7.431, 9.245, 20.419], [-2.743, 8.361, 20.419], [-7.063, 11.898, 20.419], [-9.592, 11.014, 20.419], [-2.145, 6.887, 22.789], [-4.306, 8.655, 22.789], [-6.834, 7.771, 22.789], [-3.938, 11.308, 22.789], [-6.466, 10.424, 22.789], [-8.994, 9.54, 22.789], [-4.674, 6.002, 22.789], [-8.626, 12.193, 22.789]]}, "structure_relaxed_by_DFT": {"cell_angstrom": [[-1.424, 7.075, 0.0], [-7.217, 0.0, 0.0], [0.0, 0.0, 28.289]], "elements": ["Ta", "Ta", "Ta", "N", "N", "Ta", "Ta", "Ta", "N", "Ta", "Ta", "Ta", "N", "N", "Ta", "Ta", "Ta", "N", "Ta", "Ta", "Ta", "N", "N", "Ta", "Ta", "Ta", "N", "Ta", "Ta", "Ta", "N", "N", "Ta", "Ta", "Ta", "N", "Zn", "Zn", "Zn", "Zn", "Zn", "Zn", "Zn", "Zn", "Zn", "Zn", "Zn", "Zn", "Zn", "Zn", "Zn", "Zn", "Zn", "Zn", "Zn", "Zn", "Zn", "Zn", "Zn", "Zn", "Zn", "Zn", "Zn", "Zn", "Zn", "Zn", "Zn", "Zn"], "positions_angstrom": [[-6.78, 5.513, 13.534], [-1.443, 3.181, 13.542], [-3.368, 0.704, 13.668], [-1.647, 5.242, 13.383], [-5.452, 0.558, 13.398], [-5.747, 2.706, 13.326], [-3.75, 5.093, 13.247], [-0.36, 0.304, 13.365], [-1.893, 1.516, 12.332], [-3.399, 2.759, 11.295], [-1.474, 5.132, 11.251], [-5.309, 0.43, 11.277], [-5.532, 2.572, 11.186], [-3.621, 4.906, 11.143], [-3.813, 7.068, 10.953], [-7.674, 2.323, 10.958], [-5.744, 4.686, 10.939], [-7.204, 5.907, 9.947], [-0.046, 0.038, 8.975], [-5.332, 2.397, 8.974], [-3.403, 4.754, 8.974], [-3.608, 6.893, 8.788], [-7.47, 2.177, 8.788], [-7.63, 4.303, 8.619], [-5.725, 6.631, 8.619], [-2.381, 1.95, 8.574], [-3.9, 3.191, 7.622], [-5.412, 4.431, 6.736], [-3.42, 6.739, 6.606], [-7.279, 2.023, 6.606], [-7.477, 4.166, 6.297], [-5.561, 6.509, 6.298], [-4.422, 1.505, 6.499], [-2.348, 4.039, 6.504], [-7.742, 6.339, 6.347], [-0.527, 0.43, 5.5], [-3.147, 6.339, 15.697], [-5.392, 7.489, 16.28], [-7.848, 6.474, 16.024], [-5.074, 10.074, 15.204], [-7.395, 9.009, 16.029], [-2.92, 8.8, 15.828], [-6.597, 11.986, 15.675], [-8.877, 11.021, 15.867], [-2.171, 6.878, 18.133], [-4.268, 8.782, 18.19], [-6.878, 7.777, 18.248], [-3.929, 11.35, 17.285], [-6.402, 10.461, 18.069], [-8.992, 9.581, 18.138], [-4.589, 5.962, 18.186], [-8.595, 12.189, 18.183], [-3.096, 5.718, 20.355], [-5.256, 7.486, 20.355], [-7.785, 6.602, 20.355], [-4.888, 10.139, 20.355], [-7.417, 9.255, 20.355], [-2.728, 8.371, 20.355], [-7.049, 11.908, 20.355], [-9.577, 11.024, 20.355], [-2.131, 6.897, 22.725], [-4.291, 8.665, 22.725], [-6.819, 7.781, 22.725], [-3.923, 11.318, 22.725], [-6.451, 10.434, 22.725], [-8.98, 9.55, 22.725], [-4.659, 6.012, 22.725], [-8.612, 12.203, 22.725]]}, "work_of_adhesion_is_capped": "The calculated work to part is larger than the metal's own work of cohesion, so the work of adhesion is the latter. The work to part is the interface's, and a margin of under about 0.1 J/m² doesn't settle which would break first.", "notes_on_the_results": {"warnings": ["To fit the cell, the film's area is enlarged by over 5%. The metal's surface energy is that strained film's. The comparison with measurements used unstrained ones, so it doesn't test this one.", "The work to part, the contact angle and any cap on the work of adhesion are the strained film's too. A thick film or a drop would shed the strain, and its values would need a less strained cell."]}, "run_times": ["search of a film's placings with PET-MAD (68 atoms): 62 s on 16 vCPUs (AMD EPYC).", "r²SCAN+rVV10 relaxation of a slab, 5 runs (32 to 68 atoms): 45 to 300 s each on 16 vCPUs (AMD EPYC).", "r²SCAN+rVV10 relaxation of a metal's crystal and slab, 4 runs (2 to 8 atoms): 11 to 37 s each on 16 vCPUs (AMD EPYC, Intel Xeon)."]}